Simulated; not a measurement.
{"formula": "FeRhIr4", "space_group": "Pmmm", "property": "magnetocrystalline anisotropy and orbital moments", "method": {"name": "r²SCAN with spin–orbit coupling, in the projected form, by second variation, summed by tetrahedra", "program": "dft", "known_error": "On 20 ferromagnetic metals in our tests, given their measured structures and orders, it had the measured easy direction for 16 and the anisotropy constant within a factor of two for 10, but another order can reverse its sign. r²SCAN has no unique form for spins that can tilt. On 60 random magnets with small cells, in the DFT code but with smearing, older PAW data and coarser k-meshes, the spin–orbit part in its multicollinear form, which we trust less, differed from the projected form's by a median of 21%, and had the other sign for 6. In the projected form, second variation came within 10% of self-consistent runs for 56 of the 58 of those that had both."}, "notes": ["The anisotropy field is 2K/M, the magnetic hardness is √(K/μ₀M²), and the bound on the energy product is for a coercivity as large as that field.", "With so heavy an element, second variation can be a third off a self-consistent result.", "The anisotropy is for 0 K, and includes the dipolar energy. We haven't tested the orbital moments against measurements.", "An element's sites are numbered as they come in the structure.", "The remaining notes are on the crystal's structure and ground state.", "r²SCAN puts the magnetic metals Cr, Fe and Co too low in energy beside many of their compounds, so one that has been made can seem unstable, most of all where that element is among its competing phases.", "r²SCAN can give a metal moments that are too large, or that the real one lacks, and can choose the wrong order."], "structure": {"cell": {"a": 2.707, "b": 3.791, "c": 8.069}, "sites": [["Fe", "1a", 0, 0, 0], ["Rh", "1h", 0.5, 0.5, 0.5], ["Ir", "2q", 0, 0, 0.3287], ["Ir", "2t", 0.5, 0.5, 0.1628]], "relaxed_in": "r²SCAN", "starting_structure": "a calculated one from the Alexandria database"}, "values": {"anisotropy_constant_MJ_per_m3": 3.32, "anisotropy_energy_meV_per_magnetic_atom": 1.7, "easy_axis": "b", "hard_axis": "a", "direction_is_clear_of_the_k_point_error": true, "anisotropy_field_T": 23, "magnetic_hardness_parameter": 5.58, "bound_on_the_energy_product_kJ_per_m3": 27, "spin_magnetisation_T": 0.37, "orbital_moments_μB": {"spins along b": {"Fe": 0.093, "Rh": 0.006, "Ir1": 0.03, "Ir2": 0.023}, "spins along c": {"Fe": 0.11, "Rh": -0.015, "Ir1": -0.007, "Ir2": 0.01}}}, "ground_state": {"method": "r²SCAN", "program": "dft", "energy_above_hull_meV_per_atom": 47, "magnetic_order": "ferromagnetic"}, "notes_on_the_results": {"notes": ["Spin–orbit coupling is added to the collinear state by second variation. In r²SCAN the spin moments within atomic spheres are Fe 3.06, Rh 0.03, Ir1 −0.16 μB.", "The easiest direction is b. Spins along c cost 1.71 meV per magnetic atom more, and along a, the hardest, 3.72. The barrier between the first two is K = 3.32 MJ/m³, to within about 0.34 from the k-points and how they are summed.", "In meV per magnetic atom, the energy along c less that along b is made of +1.61 from spin–orbit coupling in second variation with smearing, +0.05 from removing the smearing and +0.05 from the dipolar fields between the atoms (without a sample's shape). Half the change in each element's spin–orbit energy is Fe −0.21, Rh +0.08, Ir +0.90. That splits what two elements cause together equally between them, and would add up to the first part if second order were exact. Here the shares add up to +0.78, which is far from it, so they are at best a rough guide to which element causes the anisotropy.", "Orbital moments are means over a site's atoms, projected on orthogonalised (Löwdin) atomic orbitals, in second variation, and positive where parallel to the atom's spin.", "The dipolar part is summed over the spin density of the run without spin–orbit coupling. It leaves out each atom's field on itself, taking an atom to be all the points that lie nearest to it.", "In its projected form, r²SCAN sees the spin density only along the direction that is being tested, so a tilt of the spins away from that direction has no exchange field.", "The finest k-mesh has 13,824 points. The directions' energies are summed on it by tetrahedra, which have no smearing but converge more slowly with the k-mesh. The density, the spin and orbital moments and the elements' shares have a Gaussian smearing of 0.1 eV. The PAW data and the cutoff, of 627 eV, are the defaults of the DFT code."]}, "run_times": {"this_property": ["r²SCAN single point (6 atoms, 512 k-points, spin-polarised): 30 s on 4 vCPUs (Intel Xeon).", "NumPy and SciPy, dipolar sum over the spin density: 3 s on 4 vCPUs (Intel Xeon).", "r²SCAN single point with force-theorem magnetic anisotropy, continued from the converged state, 2 runs (6 atoms, 512 k-points, spin-polarised): 3.5 min (4,096-point k-mesh for the non-self-consistent bands) and 9.7 min (13,824-point k-mesh for the non-self-consistent bands) on 4 vCPUs (Intel Xeon).", "Together these used 55 vCPU-minutes."]}}